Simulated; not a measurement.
{"formula": "In(NH3)(NH2)F2", "space_group": "P2_1/c", "property": "band gap under pressure", "method": {"name": "r²SCAN+rVV10, from cells of slightly less and more volume with the shape and atoms relaxed, at 0 K", "program": "dft", "known_error": "In our tests of r²SCAN on nine mostly stiff crystals without moments, the gap's dE/d ln V was on average 1.0 eV from the measured one and its dE/dP 7 meV per GPa, though a soft crystal's error per GPa can be many times that."}, "notes": ["Its molecules, chains or layers are only weakly bound to one another, so the modulus, and any slope per GPa, is rough.", "The remaining notes are on the crystal's structure and ground state.", "The gap in r²SCAN+rVV10 is typically 20 to 30% too narrow, by our tests."], "structure": {"cell": {"a": 7.685, "b": 5.384, "c": 10.854, "beta": 128.69}, "sites": [["In", "4e", 0.2159, 0.0711, 0.3556], ["N", "4e", 0.0192, 0.1413, 0.858], ["N", "4e", 0.3587, 0.1737, 0.7765], ["H", "4e", 0.0604, 0.7175, 0.6029], ["H", "4e", 0.1219, 0.0071, 0.9385], ["H", "4e", 0.2662, 0.1343, 0.6594], ["H", "4e", 0.3954, 0.006, 0.8325], ["H", "4e", 0.4917, 0.754, 0.1843], ["F", "4e", 0.1848, 0.6546, 0.0005], ["F", "4e", 0.4753, 0.6916, 0.9145]], "relaxed_in": "r²SCAN+rVV10", "starting_structure": "a calculated one from the Materials Project"}, "values": {"gap_slope_with_pressure_meV_per_GPa": 60.6, "gap_slope_with_log_volume_eV": -2.51, "least_direct_gap_slope_with_log_volume_eV": -2.51, "hydrostatic_bulk_modulus_GPa": 41.5}, "ground_state": {"method": "r²SCAN+rVV10", "program": "dft", "energy_above_hull_meV_per_atom": 0, "band_gap_eV": 4.2, "magnetic_order": "none"}, "notes_on_the_results": {"notes": ["With 2% less and more volume (steps of 0.02 in ln V), and the shape and atoms relaxed, the pressure changes by +0.88 and −0.78 GPa, which is a bulk modulus of 41.5 GPa. Each 1% of volume changes a by 0.33%, b by 0.09% and c by 0.56%, and the angles too.", "The r²SCAN+rVV10 gap changes by +52 meV when squeezed and by −49 meV when stretched, so dE/d ln V is −2.51 eV and dE/dP is 60.6 meV per GPa.", "The gap stays direct, so the least direct gap has nearly the same slope."]}, "run_times": {"this_property": ["r²SCAN+rVV10 relaxation in a fixed cell, 9 runs (40 atoms, 120 k-points): from 15 s (1 step) to 43 s (6 steps) on 16 vCPUs (AMD EPYC), summing to 4.0 min.", "r²SCAN+rVV10 single point with band energies, 3 runs (40 atoms, 32 k-points, bands at 56 k-points): 10 to 13 s each on 16 vCPUs (AMD EPYC), summing to 34 s.", "Together these used 72 vCPU-minutes."]}}